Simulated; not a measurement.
{"formula": "Ca5TaN4F2", "space_group": "Amm2", "property": "band gap", "method": {"name": "HSE06, without phonons or spin–orbit coupling, but for the values that name the coupling", "program": "dft", "known_error": "We have no test on such magnets, and in our tests on 44 magnetic insulators of 3d metals HSE06 missed the measured gap by 0.7 eV on average."}, "notes": ["Whether the gap is direct is judged in the zone of the magnetic cell, which is twice as large as the crystal's primitive cell and folds its bands.", "That is with the moments along c, and is only an estimate, since a magnet's band edges may be other states in the two methods.", "The remaining notes are on the crystal's structure and ground state.", "r²SCAN can choose the wrong magnetic order, or give one to a crystal that really has none."], "values": {"band_gap_eV": 1.04, "gap_type": "indirect", "least_direct_gap_eV": 1.23, "band_gap_with_spin_orbit_eV": 1.04}, "structure": {"cell": {"a": 6.943, "b": 9.636, "c": 5.789}, "sites": [["Ca", "2a", 0, 0, 0], ["Ca", "8f", 0.2705, 0.1762, 0.4983], ["Ta", "2b", 0.5, 0, 0.0085], ["N", "4c", 0.2759, 0, 0.2105], ["N", "4e", 0.5, 0.1669, 0.8122], ["F", "4d", 0, 0.2226, 0.8186]], "relaxed_in": "r²SCAN", "starting_structure": "a calculated one from the Alexandria database"}, "ground_state": {"method": "r²SCAN", "program": "dft", "energy_above_hull_meV_per_atom": 81, "band_gap_eV": 0.68, "band_gap_with_spin_orbit_eV": 0.68, "magnetic_order": "antiferromagnetic"}, "notes_on_the_results": {"notes": ["Spin–orbit coupling doesn't change the gap in r²SCAN on this structure, and so is taken not to change HSE06's.", "The remaining notes are on the crystal's structure and ground state.", "Each spin is spread over several atoms or lies between them. The spin density's absolute value adds up to 0.94 μB per formula unit, and the moments within atomic spheres, without their signs, to 0.19. The state that counts as parallel spins has a net moment of 1.00 μB per formula unit."]}, "run_times": {"this_property": ["HSE06 single point with band energies (24 atoms, 24 k-points, bands at 4 k-points, spin-polarised): 3.6 min on 16 vCPUs (Intel Xeon).", "PBEsol+U single point (24 atoms, 8 k-points, spin-polarised): 17 s on 4 vCPUs (Intel Xeon).", "HSE06 single point (24 atoms, 24 k-points, spin-polarised): 7.4 min on 16 vCPUs (Intel Xeon).", "Together these used 2.9 vCPU-hours."]}}